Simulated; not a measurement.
{"formula": "CeMnSi2", "space_group": "Cmcm", "property": "altermagnetism and spin splitting", "method": {"name": "r²SCAN", "program": "dft", "known_error": "Its classing of a given order agreed with a second analysis for all 137 antiferromagnets in our tests, so it is as sure as the calculated order and structure."}, "notes": ["These values belong to the calculated collinear order, which may well not be the real one, and another order would have others.", "The remaining notes are on the crystal's structure and ground state.", "r²SCAN leaves the 4f electron of trivalent Ce at the Fermi level, which can make an insulator a metal. A partly filled 4f shell has several states in r²SCAN, and a calculation can end in one that is up to 0.1 eV per atom above the lowest.", "r²SCAN can give a metal moments that are too large, or that the real one lacks, and can choose the wrong order."], "values": {"is_altermagnet": false, "largest_spin_moment_within_a_sphere_μB": 3.41}, "measured": ["Measured: ordered moment 2.24 μB (TbFeSi2 type, for Mn, neutron diffraction).", "Measured: ordered moment 2.24 μB (for Mn, give or take 0.15, at 2 K, by neutron diffraction).", "Measured: ordered moment 2.24 μB (for Mn, 2 K, neutron powder diffraction)."], "structure": {"cell": {"a": 4.15, "b": 17.548, "c": 4.099}, "sites": [["Ce", "4c", 0, 0.0989, 0.25], ["Mn", "4c", 0, 0.7503, 0.25], ["Si", "4c", 0, 0.329, 0.25], ["Si", "4c", 0, 0.4668, 0.25]], "relaxed_in": "r²SCAN", "starting_structure": "a measured one from the Crystallography Open Database"}, "ground_state": {"method": "r²SCAN", "program": "dft", "energy_above_hull_meV_per_atom": 0, "magnetic_order": "antiferromagnetic"}, "notes_on_the_results": {"notes": ["In the calculated order, Mn spins are opposed in all of the Mn–Mn pairs at 2.92 Å and in none at 4.10 Å. In the calculated order, Ce spins are opposed in all of the Ce–Ce pairs at 4.03 Å and in none at 4.10 Å. The real crystal's pattern can be another.", "It isn't an altermagnet, since an inversion takes one spin's atoms to the other's, which makes the two spins' bands the same at every k-point. None of the orders that were searched is one."]}}